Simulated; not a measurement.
{"formula": "C11H15N3O2", "space_group": "C2/c", "property": "band gap", "method": {"name": "HSE06, without phonons or spin–orbit coupling, but for the values that name the coupling", "program": "dft", "known_error": ""}, "structure": {"cell": {"a": 18.085, "b": 8.108, "c": 7.123, "beta": 94.2}, "sites": [["C", "4e", 0, 0.0485, 0.25], ["C", "8f", 0.0632, 0.1306, 0.2008], ["C", "8f", 0.063, 0.307, 0.2288], ["C", "8f", 0.1172, 0.0342, 0.1089], ["C", "8f", 0.1201, 0.4229, 0.7301], ["C", "8f", 0.199, 0.3319, 0.2821], ["H", "4e", 0, 0.9141, 0.25], ["H", "8f", 0.072, 0.3859, 0.6387], ["H", "8f", 0.1082, 0.1006, 0.6226], ["H", "8f", 0.1153, 0.3709, 0.8705], ["H", "8f", 0.1707, 0.3751, 0.676], ["H", "8f", 0.1949, 0.2101, 0.345], ["H", "8f", 0.2273, 0.4153, 0.3843], ["H", "8f", 0.2315, 0.3233, 0.1594], ["O", "8f", 0.1662, 0.0854, 0.0144], ["N", "4e", 0, 0.3883, 0.25], ["N", "8f", 0.1253, 0.3982, 0.2337]], "relaxed_in": "r²SCAN+rVV10", "starting_structure": "a measured one from the Crystallography Open Database"}, "values": {"band_gap_eV": 3.25, "gap_type": "direct", "valence_top_at": "Γ", "conduction_bottom_at": "Γ", "least_direct_gap_eV": 3.25, "band_gap_with_spin_orbit_eV": 3.25}, "ground_state": {"method": "r²SCAN+rVV10", "program": "dft", "energy_above_hull_meV_per_atom": 205, "band_gap_eV": 2.48, "magnetic_order": "none"}, "notes_on_the_results": {"notes": ["Spin–orbit coupling doesn't change the gap in r²SCAN on this structure, and so is taken not to change HSE06's.", "The remaining notes are on the crystal's structure and ground state.", "Its volume ends 7% smaller than in the measured structure from which it began. The calculation leaves out thermal and zero-point expansion."]}, "run_times": {"this_property": ["HSE06 single point with band energies (62 atoms, 24 k-points, bands at 2 k-points): 24 s on 32 vCPUs (Intel Xeon).", "r²SCAN single point, 2 runs (62 atoms): 7 s (24 k-points) and 17 s (72 k-points) on 16 vCPUs (Intel Xeon).", "r²SCAN single point with band energies, 2 runs (62 atoms, 24 k-points): 11 s (bands at 15 k-points) and 21 s (bands at 64 k-points) on 16 vCPUs (Intel Xeon).", "r²SCAN+SOC single point with band energies (62 atoms, 24 k-points, with a search for the band edges over many further k-points): 60 s on 16 vCPUs (Intel Xeon).", "Together these used 44 vCPU-minutes.", "Of these, the runs added for a study of the band edges with spin–orbit coupling (methods run: r²SCAN, r²SCAN+SOC) used 31 vCPU-minutes.", "A calculation may also rest on runs that weren't added for it."]}}